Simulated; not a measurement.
{"formula": "W2MnB2", "space_group": "Immm", "property": "relaxed structure and formation energy", "method": {"name": "r²SCAN", "program": "our DFT code", "known_error": "On magnetic metals in our tests, it missed measured formation enthalpies by 0.08 eV per atom and volumes by 2% on average. Its competing phases and elements may have used any of our builds. Put on one zero, their energies agreed within 0.13 meV per atom in nine of ten, but about one magnetic run in fifty ended in another state."}, "notes": ["A learned potential took the relaxation's first steps, and DFT finished it. No distortion of lower symmetry was looked for, except any that an order of spins or orbitals brings, so the crystal may be unstable against one.", "The values with spin–orbit coupling rest on a further run, with no atom moved and the spins started along c. All the others leave it out. In our tests on six compounds, our DFT code and VASP differed by 0.01 eV per atom on average in the coupling's effect on the formation energy.", "The hull is built from a list of measured and predicted phases of these elements, in the same method. Most of those were relaxed by a learned potential and then loosely by DFT, which in a few left the potential's cell as it was.", "In our tests the cohesive energies of 22 transition metals missed by 0.4 eV per atom on average, and a compound carries its elements' errors in proportion.", "The states at the Fermi level are averaged over about 0.1 eV.", "The formation energy is relative to bcc W, antiferromagnetic δ-Mn (lower in r²SCAN than its usual form) and α-rhombohedral B.", "r²SCAN can give a metal moments that are too large, or that the real one lacks, and can choose the wrong order."], "values": {"formation_energy_eV_per_atom": -0.381, "energy_above_hull_meV_per_atom": 50, "cohesive_energy_eV_per_atom": 6.69, "band_gap_eV": 0.0, "states_at_fermi_level_per_eV_per_atom": 0.46, "unenhanced_sommerfeld_coefficient_mJ_per_K2_per_mol_of_atoms": 1.09, "density_g_per_cm3": 14.03, "volume_Å3_per_atom": 10.51, "magnetic_order": "ferromagnetic", "kind_of_order_is_decided_in_this_method": true, "net_moment_μB_per_formula_unit": 2.05, "formation_energy_with_spin_orbit_eV_per_atom": -0.367, "band_gap_with_spin_orbit_eV": 0.0, "states_at_fermi_level_with_spin_orbit_per_eV_per_atom": 0.44, "dimensions_of_bonding": 3, "is_polar": false, "nearest_neighbours_Å": {"B–B": 1.83, "Mn–B": 2.13, "W–B": 2.33}, "neighbours": {"W": "6 B (4 at 2.33 and 2 at 2.54 Å), 4 Mn (2 at 2.62 and 2 at 2.76 Å) and 7 W (1 at 2.89, 4 at 2.90 and 2 at 3.16 Å)", "Mn": "4 B at 2.13 Å and 8 W (4 at 2.62 and 4 at 2.76 Å)", "B": "1 B at 1.83 Å, 2 Mn at 2.13 Å and 6 W (4 at 2.33 and 2 at 2.54 Å)"}, "shortest_distances_of_other_pairs_Å": {"Mn–Mn": 3.16}, "lowest_mixture_of_other_formulas": [{"formula": "W3Mn3B4", "space_group": "Amm2", "share_of_atoms": 0.5, "formation_energy_eV_per_atom": -0.404, "structure_is_from": "Alexandria"}, {"formula": "W3MnB3", "space_group": "Cmcm", "share_of_atoms": 0.35, "formation_energy_eV_per_atom": -0.382, "structure_is_by_analogy": true}, {"formula": "W2B", "space_group": "I4/mcm", "share_of_atoms": 0.15, "formation_energy_eV_per_atom": -0.266, "structure_is_from": "the Materials Project"}], "energy_above_that_mixture_meV_per_atom": -5}, "measured": ["Measured on MnB2W2 (P4/mbm): volume 10.58 Å³/atom (diffraction)."], "structure": {"cell": {"a": 3.163, "b": 4.692, "c": 7.083}, "sites": [["W", "4i", 0, 0, 0.2957], ["Mn", "2b", 0, 0.5, 0.5], ["B", "4g", 0, 0.3053, 0]], "relaxed_in": "r²SCAN", "before_relaxation": {"source": "a calculated one from the Alexandria database", "space_group": "Immm", "cell": {"a": 3.126, "b": 4.674, "c": 7.233}, "sites": [["W", "4i", 0, 0, 0.2962], ["Mn", "2b", 0, 0.5, 0.5], ["B", "4g", 0, 0.3023, 0]]}}, "notes_on_the_results": {"notes": ["The crystal lies 50 meV per atom above another structure of this formula, a measured one (COD 1510759) in space group P4/mbm. That structure has a formation energy of −0.431 eV per atom and 10.6 Å³ per atom, and is listed with 10 atoms in its primitive cell. On its own mesh of k-points, that structure's gap is zero in r²SCAN.", "The relaxed crystal is itself among the listed phases, one built by analogy with a form of W₂FeB₂."]}, "run_times": {"relaxation_and_ground_state": ["The learned potential PET-OMat, first guess at the structure, which DFT may not use (5 atoms): 8 s on 4 vCPUs (Intel Xeon).", "Our DFT code, r²SCAN single point, 11 runs: from 7 s (5 atoms, 576 k-points, light settings) to 32 s (5 atoms, 1,728 k-points, spin-polarised) on 4 vCPUs (Intel Xeon), summing to 3.2 min.", "Our DFT code, r²SCAN single point, 9 runs (spin-polarised): from 5 s (10 atoms, 288 k-points, light settings) to 42 s (20 atoms, 512 k-points) on 16 vCPUs, summing to 2.0 min.", "Our DFT code, r²SCAN relaxation, 6 runs (spin-polarised): from 7 s (5 atoms, 1,728 k-points, 4 steps) to 31 s (10 atoms, 1,024 k-points, 4 steps) on 16 vCPUs, summing to 1.9 min.", "Our DFT code, r²SCAN single point with band energies (5 atoms, 2,048 k-points, bands at 677 k-points, spin-polarised): 19 s on 16 vCPUs (Intel Xeon).", "Our DFT code, r²SCAN single point with density of states (5 atoms, 360 k-points, 2,880-point k-mesh for the density of states, spin-polarised): 17 s on 16 vCPUs (Intel Xeon).", "Our DFT code, r²SCAN+SOC single point with density of states (5 atoms, 360 k-points, 2,880-point k-mesh for the density of states): 24 s on 16 vCPUs (AMD EPYC).", "Together these used 92 vCPU-minutes."]}}